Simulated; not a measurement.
{"formula": "Sr4SbI5", "space_group": "C2/m", "property": "Bader charges", "method": {"name": "r²SCAN+rVV10, with Bader's analysis of the density", "program": "our DFT code", "known_error": "In our tests on over 100 crystals, our DFT code's and VASP's mean charges of an element differed by 0.01 e in the median, and by about 0.3 e at most, in perchlorates, where our DFT code's match a calculation with all the electrons."}, "notes": ["A Bader charge is not an oxidation state: in a salt it's usually smaller, and in an alloy it also counts how the atoms share the space.", "Our own script averages the atoms' charges, and gives any maximum of the density on a bond between two like atoms of a non-metal or metalloid to those atoms.", "The values leave out spin–orbit coupling.", "The remaining notes are on the crystal's structure and ground state.", "The gap of a halide in r²SCAN+rVV10 is typically 25 to 35% too narrow, by our tests."], "values": {"mean_charges_e": {"Sr": 1.5, "Sb": -1.99, "I": -0.8}, "mean_basin_volumes_Å3": {"Sr": 21.0, "Sb": 56.2, "I": 57.1}}, "structure": {"cell": {"a": 20.51, "b": 4.753, "c": 9.249, "beta": 105.79}, "sites": [["Sr", "4i", 0.1637, 0, 0.1038], ["Sr", "4i", 0.4959, 0, 0.7586], ["Sb", "2a", 0, 0, 0], ["I", "2c", 0, 0, 0.5], ["I", "4i", 0.3319, 0, 0.1535], ["I", "4i", 0.3281, 0, 0.6488]], "relaxed_in": "r²SCAN+rVV10", "starting_structure": "a calculated one from the Alexandria database"}, "ground_state": {"method": "r²SCAN+rVV10", "program": "our DFT code", "energy_above_hull_meV_per_atom": 8, "magnetic_order": "none"}, "run_times": {"this_property": ["Our DFT code, r²SCAN+rVV10 single point with Bader charges (10 atoms, 96 k-points): 17 s on 16 vCPUs (Intel Xeon)."]}}